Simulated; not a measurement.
{"formula": "Ca2CuFeO3S", "space_group": "P4/nmm", "property": "surface energy and band edges", "of": {"face": "(0 0 1)", "termination": "half a plane of Cu, with S at 1.45 Å beneath it as cut"}, "method": {"name": "r²SCAN on a slab, with HSE06 for the band edges that are marked so", "program": "dft", "known_error": "Magnets with a gap are untested, and on ten faces of other crystals ionisation energies were on average 0.8 eV too low in r²SCAN and 0.4 eV off in HSE06, and up to 1.7 and 1.1 too low."}, "notes": ["The slab was started in the crystal's magnetic order, and no other was tried at the face.", "The moments are sizes, for each element's outermost atoms, however deep those lie. Each is within a sphere whose radius is about 0.4 of its atom's shortest bond, so a change in that bond at the face changes the value by that alone.", "The cut leaves half of one plane on each side, and a face that ends in a whole plane can have very different values.", "The cut breaks 27.7 Cu–S (2.39 Å) bonds per nm², besides 13.8 Cu–Cu (2.69 Å) contacts, for the two new faces together.", "The slab's atoms weren't shaken in DFT, so any distortion that orders the orbitals at the face may have been missed. In our tests with a U on six faces whose ions have a choice of orbitals, shaking lowered two surface energies, by 12 and 23%.", "The slab is bare and stoichiometric. A learned potential (PET-OMat) chose its cut and starting positions, from which r²SCAN relaxed it, with its middle held. A reconstruction may have been missed.", "The remaining notes are on the crystal's structure and ground state.", "r²SCAN can choose the wrong magnetic order, or give one to a crystal that really has none."], "caution": "The crystal's structure or ground state is in some doubt; see the notes after the results.", "structure": {"origin_choice": 2, "cell": {"a": 3.8, "c": 14.951}, "sites": [["Ca", "2c", 0.25, 0.25, 0.1894], ["Ca", "2c", 0.25, 0.25, 0.4137], ["Cu", "2a", 0.75, 0.25, 0], ["Fe", "2c", 0.25, 0.25, 0.6893], ["O", "2c", 0.25, 0.25, 0.5629], ["O", "4f", 0.75, 0.25, 0.2877], ["S", "2c", 0.25, 0.25, 0.9027]], "relaxed_in": "r²SCAN", "starting_structure": "a calculated one from the Materials Project", "slab": {"atoms": 64, "thickness_A": 29.9, "surface_cell": {"a": 5.37, "b": 5.37, "gamma": 90.0}}}, "values": {"surface_energy_J_per_m2": 0.93, "ionisation_energy_eV": 5.15, "electron_affinity_eV": 4.08, "ionisation_energy_hse06_eV": 5.7, "electron_affinity_hse06_eV": 3.15, "gap_at_face_eV": 1.07, "tensile_surface_stress_averaged_over_directions_N_per_m": -1.2, "outer_atoms_move_out_from_slab_middle_A": {"Cu": -0.64}, "moment_within_spheres_of_topmost_atoms_μB": {"Fe": 3.59}, "their_moment_within_spheres_in_the_crystal_μB": {"Fe": 3.59}}, "ground_state": {"method": "r²SCAN", "program": "dft", "energy_above_hull_meV_per_atom": 15, "magnetic_order": "antiferromagnetic"}, "notes_on_the_results": {"notes": ["The remaining notes are on the crystal's structure and ground state.", "Without a U, the gap in r²SCAN of a compound with moments on an open d shell can be several times too narrow."]}, "run_times": {"this_property": ["The learned potential PET-OMat, first guess at the structure, which DFT may not use (32 atoms): 19 s on 4 vCPUs (AMD EPYC).", "The learned potential PET-OMat, screening and relaxations of candidate slabs, 4 runs: from 98 s (at most 96 atoms, 1 face) to 5.6 min (at most 200 atoms, 8 faces) on 16 vCPUs, summing to 14 min.", "r²SCAN relaxation in a fixed cell (128 atoms, 3 k-points, spin-polarised, cell with vacuum, 6 steps): 2.2 min on 16 vCPUs (AMD EPYC).", "r²SCAN single point (128 atoms, 8 k-points, spin-polarised, cell with vacuum): 6.3 min on 16 vCPUs (AMD EPYC).", "r²SCAN single point, 2 runs (32 atoms, spin-polarised): 40 s (32 k-points) and 1.9 min (80 k-points) on 4 vCPUs (AMD EPYC 9R45).", "r²SCAN relaxation in a fixed cell, 5 runs (spin-polarised, cell with vacuum): from 26 s (32 atoms, 9 k-points, 5 steps) to 14 min (192 atoms, 6 k-points, 7 steps) on 16 vCPUs (AMD EPYC), summing to 24 min.", "r²SCAN single point, 8 runs (spin-polarised): from 30 s (32 atoms, 16 k-points, cell with vacuum) to 9.6 min (192 atoms, 8 k-points, cell with vacuum) on 16 vCPUs (AMD EPYC), summing to 22 min.", "r²SCAN single point (32 atoms, 9 k-points, spin-polarised, cell with vacuum): 40 s on 4 vCPUs (AMD EPYC).", "r²SCAN single point with band energies, 3 runs (spin-polarised, cell with vacuum): from 4.0 min (64 atoms, 16 k-points, bands at 28 k-points) to 19 min (192 atoms, 8 k-points, bands at 17 k-points) on 16 vCPUs (AMD EPYC), summing to 35 min.", "r²SCAN single point with band energies (32 atoms, 16 k-points, bands at 1 k-point, spin-polarised): 44 s on 4 vCPUs (AMD EPYC).", "HSE06 single point with band energies (32 atoms, 16 k-points, bands at 1 k-point, spin-polarised): 63 s on 16 vCPUs (AMD EPYC).", "HSE06 single point, 3 runs (spin-polarised, cell with vacuum): from 2.3 min (32 atoms, 9 k-points) to 22 min (96 atoms, 6 k-points) on 16 vCPUs (AMD EPYC), summing to 43 min.", "Together these used 40 vCPU-hours.", "These runs were for 3 cuts of its faces together."]}}